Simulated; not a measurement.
{"material": "amorphous SiO₂/largely crystalline HfO₂ with an oxide layer of 75% Al and 25% B", "family": "dipole layers between amorphous silica and largely crystalline hafnia", "design": {"dopant": "Al", "codopant": "B", "share": 25}, "added_cations_1e14_per_cm2": {"Al": 5.44, "B": 1.81}, "method": "Learned potentials made this structure. NEP89 quenched the two films, and PET-MAD relaxed them, and then, with every mass set to 25 u, melted the middle of the stack at 5000 K, held it at 3200 K for 4.5 ps, cooled it to 1400 K in 9 ps and then to 100 K, and relaxed it. r²SCAN at 500 eV (PAW, Γ point, dipole correction) then relaxed it for up to 12 steps, towards 0.12 eV/Å. Atoms tagged 0 stayed where the potentials put them, and those tagged 2 moved as one body. The undoped stacks' and crystalline oxides' values were calculated beforehand in the DFT code, with the same PAW files. A threshold shift is the vacuum step of a blank, which is the same stack with a layer of HfO₂, less this stack's.", "check_against_measurements": "This method missed its check: for six elements, differences between mean shifts were 0.32 V off, where 0.25 was allowed and predicting no change gives 0.44. That supports a large change's direction, and not its size. The other quantities are unchecked. Measured with Al alone, in other stacks: +40 mV for each 10¹⁴/cm² (Suarez-Segovia et al., IEEE Electron Device Letters), and +0.12 V for 0.56 nm of its oxide (Zheng et al., IEEE Transactions on Electron Devices, 2022). No measured shift was compared for B.", "limits": "There is no silicon channel, gate metal or fixed charge, and the layer was put at the interface by hand. The potentials have no explicit long-range electrostatics. PET-MAD's energies favour large dipoles more than r²SCAN's do, so it probably exaggerates differences between layers. The slab's free faces can set its gap. The melt's height is fixed by an assumed volume for each oxide, which the added thickness mostly repeats.", "note": "This is one small glass. Its step scatters from glass to glass by 0.6 to 1.2 V, depending on the layer, so only the mean of many is a prediction. A state's shares are as the DFT code divides it among the atoms, and another division would give other shares.", "zero_of_the_shifts": "The blank only adds HfO₂ to HfO₂, which should shift nothing, yet its vacuum step lies 0.26 ± 0.05 V from that of the stack with no layer, for an unknown cause. So the zero of these shifts is unsure by about that much, and those from the blank were mostly more negative than the measured ones.", "threshold_shift_of_all_cells_V": {"mean": 0.13, "standard_error": 0.077, "cells": 128, "mean_from_the_stack_with_no_layer": 0.394}, "r2SCAN": {"vacuum_step_hafnia_less_silica_eV": -0.948, "slab_gap_eV": 3.992, "highest_filled_state_shares": {"O": 0.96, "Si": 0.0, "Hf": 0.04, "Al": 0.0, "B": 0.0}, "lowest_empty_state_shares": {"O": 0.38, "Si": 0.0, "Hf": 0.61, "Al": 0.0, "B": 0.01}, "threshold_shift_V": -0.671, "largest_force_left_eV_per_angstrom": 0.11, "dopants": {"Al": {"effective_coordination_number": 4.21, "oxygen_bond_angstrom": 1.801, "share_of_its_oxygens_on_Si": 0.5, "share_of_its_oxygens_on_Hf": 0.5}, "B": {"effective_coordination_number": 2.88, "oxygen_bond_angstrom": 1.368, "share_of_its_oxygens_on_Si": 0.17, "share_of_its_oxygens_on_Hf": 0.67}}, "Si_O_Si_bridges": 41, "oxygens_on_one_Si": 14, "O_O_bonds": 0}, "structure_from_the_learned_potentials": {"cell_angstrom": [10.5, 10.5, 29.0], "elements": "O O O O O O Si Si O Si Si O Si Si O O O Si O O O O O Si O Si O O O O O O Si O O Si Si Si O Si O O O O Si O O O Si O O Si Si Si O Si O O O Si O Si O O O Si O O O Si O O O Hf O Hf O O Hf O O O O O Hf Hf O O O O O O Hf O Hf O O O O Hf O O O O O O Hf Hf Hf Hf O O Hf O O O Hf Hf O O O Hf O O O Hf Hf Hf O Hf O O O Hf Hf O O Hf O O O O O Hf Al O Al O B O Al O O O O O O Al O O Al Al O B", "tags": "01001011010111000000111110000110010111011001010100001110001000111111111121122112221212221211211211112221111212112222212221212222212112111211211111111111111111111111", "positions_angstrom": [[6.141, 8.973, 7.668], [8.724, 6.97, 12.98], [9.391, 1.949, 9.427], [10.166, 5.298, 6.622], [0.812, 7.715, 10.237], [6.963, 2.756, 8.78], [8.345, 3.187, 9.52], [0.907, 0.863, 14.91], [1.742, 6.793, 5.85], [4.248, 8.73, 10.873], [8.683, 5.002, 7.228], [8.964, 0.381, 11.514], [8.866, 3.505, 12.475], [5.145, 8.42, 15.889], [5.403, 3.307, 6.822], [3.148, 7.397, 8.026], [1.824, 9.548, 8.351], [3.17, 6.574, 6.622], [3.683, 3.306, 8.8], [4.172, 9.455, 9.417], [4.859, 9.912, 11.776], [10.409, 3.945, 12.165], [8.526, 10.088, 14.025], [3.838, 3.28, 10.438], [5.004, 7.321, 10.575], [0.199, 6.823, 6.372], [8.494, 9.266, 6.944], [4.538, 7.1, 5.893], [6.724, 8.22, 5.372], [4.686, 1.969, 10.882], [2.059, 3.944, 13.658], [7.877, 6.436, 7.006], [0.592, 8.653, 8.938], [2.339, 3.336, 11.093], [10.077, 9.801, 9.421], [9.043, 0.414, 9.902], [1.522, 7.417, 11.653], [7.423, 6.021, 12.625], [7.638, 0.006, 9.182], [10.022, 7.204, 13.939], [4.81, 3.972, 14.451], [3.407, 5.007, 6.873], [8.854, 4.558, 8.801], [1.75, 5.813, 11.793], [5.357, 8.448, 6.311], [8.001, 4.615, 13.25], [4.016, 9.436, 6.653], [6.034, 1.166, 13.224], [8.147, 7.855, 6.162], [7.968, 3.675, 6.542], [6.979, 1.038, 6.834], [7.304, 10.127, 7.655], [4.784, 0.996, 12.202], [5.506, 5.807, 10.308], [8.827, 2.208, 13.448], [4.506, 4.257, 7.789], [0.11, 7.644, 7.774], [5.345, 5.358, 8.702], [6.107, 6.456, 13.407], [3.329, 9.028, 8.101], [9.567, 7.525, 5.394], [6.842, 2.643, 7.17], [8.079, 3.304, 11.091], [0.377, 0.72, 13.385], [2.878, 8.279, 11.628], [9.254, 0.648, 13.077], [4.598, 4.633, 10.995], [1.51, 8.258, 17.014], [6.998, 5.847, 11.034], [1.508, 4.249, 12.125], [0.638, 7.846, 12.96], [3.518, 1.443, 13.106], [10.279, 3.682, 23.626], [3.226, 6.585, 17.184], [0.135, 7.536, 19.168], [10.277, 10.372, 22.1], [5.028, 9.254, 21.813], [6.809, 5.126, 19.669], [4.895, 4.037, 19.436], [5.027, 6.532, 21.614], [5.028, 4.002, 21.804], [6.775, 3.682, 23.623], [1.478, 9.892, 15.334], [8.527, 9.257, 21.808], [5.039, 9.243, 19.308], [6.777, 5.12, 22.094], [10.28, 6.488, 23.566], [10.275, 1.238, 23.577], [9.991, 1.026, 15.82], [1.526, 9.252, 21.809], [10.292, 4.837, 20.015], [4.814, 5.74, 18.113], [1.526, 7.78, 23.197], [3.263, 9.917, 20.008], [1.453, 5.93, 19.624], [8.528, 4.007, 21.812], [8.821, 8.304, 17.605], [2.772, 7.466, 19.145], [4.49, 8.398, 17.42], [8.489, 9.242, 19.379], [5.035, 1.281, 21.616], [8.527, 6.534, 21.611], [3.274, 8.928, 23.628], [6.757, 10.31, 19.883], [4.354, 7.045, 15.41], [10.298, 10.019, 19.918], [6.732, 1.329, 17.973], [1.527, 2.533, 23.202], [6.757, 6.411, 17.766], [5.027, 7.781, 23.2], [4.595, 1.891, 15.649], [9.744, 2.912, 17.981], [10.279, 5.118, 22.094], [3.278, 6.485, 23.57], [1.532, 6.529, 21.612], [10.276, 8.929, 23.625], [3.277, 10.366, 22.099], [8.33, 9.623, 15.975], [6.776, 6.488, 23.569], [6.778, 8.93, 23.626], [8.528, 1.287, 21.617], [1.545, 9.14, 19.274], [1.529, 4.0, 21.808], [4.7, 9.589, 14.941], [3.278, 3.679, 23.625], [3.278, 5.118, 22.095], [8.526, 7.784, 23.196], [5.029, 2.534, 23.199], [3.28, 1.237, 23.569], [8.566, 4.105, 19.315], [1.523, 1.28, 21.619], [7.459, 2.739, 16.384], [6.73, 8.079, 16.151], [6.778, 10.372, 22.101], [3.408, 1.789, 17.643], [8.382, 0.16, 17.9], [6.684, 7.936, 19.107], [8.528, 2.534, 23.203], [4.949, 0.372, 18.102], [0.167, 3.65, 16.068], [6.782, 1.24, 23.577], [1.249, 5.75, 17.636], [3.202, 4.967, 19.992], [10.196, 6.951, 17.088], [5.815, 3.464, 15.938], [1.695, 2.914, 17.845], [5.263, 5.672, 14.676], [6.761, 0.33, 16.007], [0.498, 3.198, 17.403], [6.333, 5.224, 16.052], [9.178, 2.553, 16.218], [3.766, 2.413, 19.424], [2.078, 10.434, 17.629], [0.204, 5.978, 14.852], [9.62, 8.036, 15.299], [2.853, 5.069, 15.943], [7.23, 2.622, 19.36], [1.37, 4.668, 15.158], [2.047, 1.938, 15.31], [5.197, 3.109, 17.599], [5.518, 0.608, 14.791], [3.434, 2.686, 14.327], [8.667, 5.599, 17.773], [1.729, 9.563, 16.6]]}, "structure_after_r2SCAN": {"cell_angstrom": [10.5, 10.5, 29.0], "elements": "O O O O O O Si Si O Si Si O Si Si O O O Si O O O O O Si O Si O O O O O O Si O O Si Si Si O Si O O O O Si O O O Si O O Si Si Si O Si O O O Si O Si O O O Si O O O Si O O O Hf O Hf O O Hf O O O O O Hf Hf O O O O O O Hf O Hf O O O O Hf O O O O O O Hf Hf Hf Hf O O Hf O O O Hf Hf O O O Hf O O O Hf Hf Hf O Hf O O O Hf Hf O O Hf O O O O O Hf Al O Al O B O Al O O O O O O Al O O Al Al O B", "tags": "01001011010111000000111110000110010111011001010100001110001000111111111121122112221212221211211211112221111212112222212221212222212112111211211111111111111111111111", "positions_angstrom": [[6.141, 8.973, 7.668], [8.695, 6.961, 12.834], [9.391, 1.949, 9.427], [10.166, 5.298, 6.622], [0.819, 7.701, 10.216], [6.963, 2.756, 8.78], [8.341, 3.185, 9.518], [0.813, 0.822, 14.829], [1.742, 6.793, 5.85], [4.243, 8.711, 10.863], [8.683, 5.002, 7.228], [8.896, 0.42, 11.485], [8.81, 3.505, 12.458], [4.978, 8.364, 15.695], [5.403, 3.307, 6.822], [3.148, 7.397, 8.026], [1.824, 9.548, 8.351], [3.17, 6.574, 6.622], [3.683, 3.306, 8.8], [4.172, 9.455, 9.417], [4.856, 9.9, 11.747], [10.34, 3.932, 12.086], [8.449, 10.071, 13.936], [3.804, 3.284, 10.425], [5.007, 7.312, 10.563], [0.199, 6.823, 6.372], [8.494, 9.266, 6.944], [4.538, 7.1, 5.893], [6.724, 8.22, 5.372], [4.651, 1.963, 10.818], [1.948, 3.873, 13.596], [7.877, 6.436, 7.006], [0.592, 8.653, 8.938], [2.289, 3.337, 11.04], [10.077, 9.801, 9.421], [9.04, 0.417, 9.887], [1.508, 7.408, 11.638], [7.388, 6.013, 12.556], [7.638, 0.006, 9.182], [9.962, 7.179, 13.834], [4.708, 3.932, 14.264], [3.407, 5.007, 6.873], [8.854, 4.558, 8.801], [1.704, 5.8, 11.788], [5.357, 8.448, 6.311], [7.958, 4.624, 13.226], [4.016, 9.436, 6.653], [5.97, 1.187, 13.152], [8.147, 7.855, 6.162], [7.968, 3.675, 6.542], [6.979, 1.038, 6.834], [7.304, 10.127, 7.655], [4.734, 0.988, 12.126], [5.482, 5.792, 10.297], [8.776, 2.229, 13.481], [4.506, 4.257, 7.789], [0.11, 7.644, 7.774], [5.345, 5.358, 8.702], [6.063, 6.458, 13.315], [3.329, 9.028, 8.101], [9.567, 7.525, 5.394], [6.842, 2.643, 7.17], [8.025, 3.27, 11.085], [0.309, 0.745, 13.293], [2.879, 8.244, 11.621], [9.185, 0.658, 13.04], [4.558, 4.633, 10.99], [1.334, 8.196, 16.848], [6.985, 5.802, 10.974], [1.44, 4.232, 12.074], [0.598, 7.866, 12.908], [3.434, 1.398, 12.998], [10.073, 3.654, 23.416], [3.075, 6.529, 17.019], [-0.023, 7.439, 18.988], [10.071, 10.344, 21.891], [4.822, 9.226, 21.604], [6.639, 5.132, 19.488], [4.736, 3.968, 19.244], [4.821, 6.504, 21.405], [4.822, 3.975, 21.595], [6.57, 3.655, 23.414], [1.393, 9.84, 15.17], [8.321, 9.23, 21.598], [4.823, 9.219, 19.106], [6.571, 5.093, 21.885], [10.074, 6.46, 23.356], [10.069, 1.211, 23.368], [9.895, 0.964, 15.726], [1.32, 9.225, 21.599], [10.083, 4.792, 19.811], [4.653, 5.714, 17.959], [1.321, 7.752, 22.988], [3.063, 9.87, 19.812], [1.28, 5.83, 19.425], [8.322, 3.98, 21.602], [8.658, 8.267, 17.478], [2.594, 7.397, 18.965], [4.302, 8.358, 17.216], [8.273, 9.23, 19.217], [4.829, 1.254, 21.407], [8.321, 6.507, 21.402], [3.068, 8.9, 23.418], [6.534, 10.31, 19.683], [4.187, 6.985, 15.221], [10.101, 9.949, 19.724], [6.529, 1.278, 17.817], [1.321, 2.506, 22.993], [6.575, 6.376, 17.623], [4.821, 7.754, 22.991], [4.456, 1.845, 15.492], [9.491, 2.852, 17.79], [10.074, 5.091, 21.885], [3.072, 6.458, 23.36], [1.326, 6.502, 21.402], [10.07, 8.902, 23.415], [3.071, 10.339, 21.89], [8.169, 9.566, 15.862], [6.571, 6.461, 23.359], [6.572, 8.903, 23.417], [8.322, 1.259, 21.407], [1.351, 9.07, 19.107], [1.323, 3.972, 21.598], [4.569, 9.541, 14.741], [3.073, 3.652, 23.415], [3.072, 5.09, 21.885], [8.321, 7.757, 22.987], [4.823, 2.507, 22.989], [3.074, 1.21, 23.36], [8.365, 4.057, 19.129], [1.318, 1.252, 21.41], [7.282, 2.681, 16.19], [6.56, 8.029, 15.992], [6.572, 10.345, 21.892], [3.205, 1.762, 17.442], [8.198, 0.138, 17.752], [6.486, 7.939, 18.922], [8.322, 2.506, 22.994], [4.742, 0.337, 17.897], [-0.015, 3.585, 15.907], [6.576, 1.212, 23.367], [1.086, 5.677, 17.428], [3.031, 4.91, 19.793], [10.016, 6.888, 16.963], [5.668, 3.431, 15.766], [1.448, 2.838, 17.732], [5.143, 5.632, 14.512], [6.601, 0.259, 15.875], [0.266, 3.115, 17.254], [6.176, 5.192, 15.91], [8.993, 2.493, 15.967], [3.57, 2.376, 19.222], [1.904, 10.366, 17.471], [0.132, 5.927, 14.692], [9.477, 7.971, 15.186], [2.778, 4.933, 15.846], [6.907, 2.654, 19.173], [1.25, 4.608, 15.103], [1.958, 1.892, 15.244], [4.982, 3.097, 17.395], [5.38, 0.567, 14.664], [3.323, 2.654, 14.206], [8.48, 5.551, 17.614], [1.586, 9.492, 16.444]]}, "run_times": ["melt and quench of 2 cells with the learned potential PET-MAD, 64 runs (164 atoms): 2,180 to 7,327 s each on 4 vCPUs (AMD EPYC, Intel Xeon).", "r²SCAN relaxation, 128 runs (164 atoms): 112 to 1,046 s each on 16 vCPUs (AMD EPYC, Intel Xeon).", "HSE06 single point, 4 runs (164 atoms): 366 to 703 s each on 16 vCPUs (AMD EPYC)."]}